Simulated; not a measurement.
{"formula": "Rb2Na3ReO6", "space_group": "C2/m", "property": "point defect", "of": {"defect": "N on O's site", "site": ["O", "8j", 0.2179, 0.371, 0.6952]}, "method": {"name": "r²SCAN supercell at one k-point, searched from several starting structures in PBEsol, relaxed in VASP, given its energies by single points in our DFT code, corrected for its size, and set against HSE06's band edges", "program": "VASP 6.6.1 for the supercells' structures, with our DFT code for their energies, our DFT code for the band edges and the permittivity, and pydefect 0.10.1 for the correction", "known_error": "Twenty-four acceptors' levels were 0.26 eV from measured ones on average, and mostly too deep; formation energies were 0.5 eV off for Schottky and Frenkel pairs, nearly all in halides, and a like calculation of neutral oxygen vacancies was 0.8 eV off. All those tests but the oxygen vacancies' had VASP's energies for the supercells, and not our DFT code's. The cells weren't relaxed again in our DFT code, which would usually change the energies only slightly. A capture's relaxation and emission peak are more sensitive to that."}, "notes": ["The remaining notes are on the crystal's structure and ground state.", "The gap in r²SCAN is typically 20 to 30% too narrow, by our tests."], "caution": "Some of these results are doubtful; see the notes after them.", "structure": {"cell": {"a": 5.78, "b": 10.392, "c": 6.466, "beta": 115.15}, "sites": [["Rb", "4g", 0, 0.3251, 0], ["Na", "2a", 0, 0, 0], ["Na", "4h", 0, 0.1659, 0.5], ["Re", "2d", 0, 0.5, 0.5], ["O", "4i", 0.3033, 0, 0.6673], ["O", "8j", 0.2179, 0.371, 0.6952]], "relaxed_in": "r²SCAN", "starting_structure": "a calculated one from the Open Quantum Materials Database"}, "values": {"host_band_gap_eV": 3.54, "stable_charges": null, "transition_levels": [{"charges": "+3/+2", "above_valence_band_eV": null, "below_conduction_band_eV": null}, {"charges": "+2/+1", "above_valence_band_eV": null, "below_conduction_band_eV": null}, {"charges": "+1/0", "above_valence_band_eV": 1.98, "below_conduction_band_eV": 1.56}, {"charges": "0/-1", "above_valence_band_eV": 2.07, "below_conduction_band_eV": 1.47}], "formation_energy_with_fermi_level_at_valence_band_top_eV": {"+3": null, "+2": null, "+1": 0.45, "0": 2.43, "-1": 4.5}, "formation_energy_with_fermi_level_in_mid_gap_eV": null, "growth_for_these_energies": {"favours_the_defect": "most", "chemical_potentials_from_elements_at_0_K_eV": {"N": -1.03, "O": -3.33}, "in_equilibrium_with": ["the phases into which the crystal would decompose, in its place", "N₂ gas at 1000 K and 1 bar", "solid Na₅ReO₆ from the Materials Project", "solid Rb₅ReO₆ (structure by analogy)", "solid Rb₃ReO₄ (structure by analogy)", "solid Na₂O from the Materials Project"]}, "unpaired_electrons": {"+3": null, "+2": null, "+1": 0, "0": 1, "-1": 0}, "capture_of_a_carrier": {"charge_before": -1, "captures": "hole", "zero_phonon_line_eV": 2.07, "relaxation_energy_eV": 1.05, "mean_phonon_energy_meV": 36, "huang_rhys_factor": 29.3, "classical_barrier_to_nonradiative_capture_eV": 0.25, "emission_peak_if_radiative_eV": 1.02, "emission_width_at_300_K_eV": 0.59}}, "ground_state": {"method": "r²SCAN", "program": "our DFT code", "energy_above_hull_meV_per_atom": 43, "magnetic_order": "none"}, "notes_on_the_results": {"notes": ["Charges from +3 to −1 were calculated, in a supercell of 48 atoms whose images lie 9.6 Å apart. There, at one mean-value k-point, away from Γ, VASP relaxed 16 defect structures with PBEsol, and then, with r²SCAN, the best at each charge that the defect held. A relaxation stops, often at its first step in the second functional, once it is predicted to gain under 4 meV more in the first or 8 meV in the second, and that gain is counted. One that runs out of steps may have up to 50 meV left. The size correction (after Kumagai and Oba) uses a static permittivity of 10.0 to 17.6 by axis. Of two sites it is on the one that is lowest at a charge of −1, by 0.12 eV in PBEsol. Its other charges were started only there, and on another site its levels may differ.", "Aligned by the mean electrostatic potential, HSE06's valence-band top lies 0.73 eV below r²SCAN's, and its conduction-band bottom 0.31 eV above r²SCAN's, whose gap is 2.50 eV with the supercell's settings. These values leave out spin–orbit coupling, which narrows the ground state's gap by 0.05 eV. Unless it is said below, a deep level stays put while those edges move, so its depth changes by that edge's shift.", "The formation energies and levels are from single points in our DFT code with r²SCAN, at the same k-point, on the structures that VASP relaxed: the perfect cell's and the defect's at charges of +3, +2, +1, 0 and −1. The elements' energies are our DFT code's too, as the chemical potentials are. The structures, the spins, the orbitals that decide which states count and the relaxation that follows a capture are VASP's. So are r²SCAN's own gap and band edges above, and the energy by which the perfect crystal traps a carrier, which therefore compares only roughly with the energies here.", "At a charge of −1, it has 1 Re at 1.78 Å, 3 Na at 2.41 to 2.54 Å and 2 Rb at 2.81 to 2.84 Å, where O had 1 Re at 1.90 Å, 3 Na at 2.37 to 2.52 Å and 2 Rb at 2.79 to 2.82 Å. At a charge of 0, with one unpaired electron and 65% of the atoms' spin on one O, it has 1 Re at 1.73 Å, 3 Na at 2.44 to 2.57 Å and 2 Rb at 2.79 to 2.83 Å, where O had 1 Re at 1.90 Å, 3 Na at 2.37 to 2.52 Å and 2 Rb at 2.79 to 2.82 Å. At a charge of +1, it has 1 O at 1.46 Å, 1 Re at 1.88 Å and 1 Na at 2.46 Å, where O had 1 Re at 1.90 Å, 3 Na at 2.37 to 2.52 Å and 2 Rb at 2.79 to 2.82 Å (of which 2 Rb are now 3.20 to 3.38 Å away and 2 Na are now 2.59 to 2.74 Å away), and lies 0.6 Å off the site. At a charge of +2, with one unpaired electron and 59% of the atoms' spin on one N, it has 1 O at 1.34 Å, 1 Re at 2.04 Å and 1 Na at 2.32 Å, where O had 1 Re at 1.90 Å, 3 Na at 2.37 to 2.52 Å and 2 Rb at 2.79 to 2.82 Å (of which 2 Rb are now 3.39 to 3.72 Å away and 2 Na are now 2.81 to 3.34 Å away), and lies 0.9 Å off the site. At a charge of +3, it has 1 O at 1.22 Å, 1 Re at 2.06 Å and 1 Na at 2.53 Å, where O had 1 Re at 1.90 Å, 3 Na at 2.37 to 2.52 Å and 2 Rb at 2.79 to 2.82 Å (of which 2 Rb are now 3.69 to 3.82 Å away and 2 Na are now 2.89 to 3.64 Å away), and lies 1.1 Å off the site, and one Na atom has moved 0.9 Å off its site.", "These energies put the crystal 43 meV per atom above its competing phases of other formulas, so it is taken as level with them, which narrows the chemical potentials' range or fixes them.", "At a charge of −1 the defect can capture a hole from the valence-band top, which frees 2.07 eV. The atoms then move, by 3.7 amu^½ Å in mass-weighted distance, and give 1.05 eV to phonons, so the emission peaks at 1.02 eV. Of that relaxation, 0.43 eV is the correction for the cell's size, mostly for the ions' polarisation beyond it. The motion and its forces are only those within the cell. By the forces that set off that motion, the phonons' mean energy is 36 meV, and so the Huang–Rhys factor is 29. That makes the band 0.46 eV wide at half its height in the cold, and 0.59 eV at 300 K. The two states' parabolas cross 0.25 eV up, which is the classical barrier to capture without light. Any error in HSE06's gap passes into these energies. Stiff modes rule the phonons' mean energy, so the Huang–Rhys factor is a lower bound. The hole is taken from its band's edge, though by this method it first traps itself in this crystal, by 1.04 eV, which would lower the zero-phonon line by as much. In our tests in GaN, this method's emission peaks were 0.15 to 0.9 eV too low.", "N₂ and O₂ are taken as no richer than at 1000 K and 1 bar, and all else is at 0 K. With the Fermi level near enough to the valence-band top its energy is below zero, so it would form until it had pushed the Fermi level back.", "The size correction reaches 2.3 eV, so the energy at a charge of +3 is less sure. By this method, the last hole at a charge of +3 is bound hardly more deeply, if at all, than one that traps itself in the perfect crystal, which gains 1.04 eV with its self-interaction avoided. So it may belong or pass to the host, and that charge may not be stable. The charge 0 is stable by only 0.05 eV, which is within this method's error, so it may not be stable at all. Only the nearest neighbours are listed, so longer bonds may be left out. HSE06 often makes so wide a gap too narrow, by a few tenths of an eV or, in the widest, by over 2 eV, so levels may lie further from one edge or both than is given, and one just inside the true gap may be missed. The edges' error also passes into the formation energies of charged states, and of those with a shallow or localised carrier.", "With two or more holes, this defect may have a lower structure than the search found, since the atoms around it can then bond or move in more ways than were tried. So the values that this is likeliest to change aren't given, and the others are for the structures that were found."]}, "run_times": {"this_property": ["Our DFT code, r²SCAN single point (12 atoms, 4×4×4 k-mesh): 11 s on 4 vCPUs (Intel Xeon).", "Our DFT code, HSE06 single point (12 atoms, 4×4×4 k-mesh): 22 s on 16 vCPUs (AMD EPYC).", "Our DFT code, r²SCAN single point with band energies (12 atoms, 5×5×5 k-mesh, bands at 4 k-points): 13 s on 4 vCPUs (Intel Xeon).", "Our DFT code, r²SCAN DFPT Γ-point phonons, permittivity and Born charges with their ground state (12 atoms, 100 k-points, further k-points of its own for the field's response): 41 s on 16 vCPUs (Intel Xeon).", "pydefect, finite-size charge corrections, 18 runs: 2 to 3 s each on 4 vCPUs, summing to 37 s.", "Our DFT code, r²SCAN single point, 6 runs (48 atoms, 1 k-point): from 19 s (charged cell) to 41 s (spin-polarised, charged cell) on 4 vCPUs (Intel Xeon), summing to 2.8 min.", "Its runs, timed or not, include those on the perfect crystal, and any on an element, but not those behind its hull of competing phases."]}}